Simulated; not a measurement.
{"formula": "KNO3", "space_group": "Pnma", "property": "Bader charges", "method": {"name": "r²SCAN, with Bader's analysis of the density", "program": "our DFT code", "known_error": "In our tests on over 100 crystals, our DFT code's and VASP's mean charges of an element differed by 0.01 e in the median, and by about 0.3 e at most, in perchlorates, where our DFT code's match a calculation with all the electrons."}, "notes": ["A Bader charge is not an oxidation state: in a salt it's usually smaller, and in an alloy it also counts how the atoms share the space.", "Our own script averages the atoms' charges, and gives any maximum of the density on a bond between two like atoms of a non-metal or metalloid to those atoms.", "The remaining notes are on the crystal's structure and ground state.", "The gap in r²SCAN is typically 20 to 30% too narrow, by our tests."], "caution": "The crystal's structure or ground state is in some doubt; see the notes after the results.", "values": {"mean_charges_e": {"K": 0.9, "N": 0.89, "O": -0.6}, "mean_basin_volumes_Å3": {"K": 19.3, "N": 6.1, "O": 15.6}}, "structure": {"cell": {"a": 7.114, "b": 5.753, "c": 7.058}, "sites": [["K", "4c", 0.1419, 0.25, 0.0962], ["N", "4c", 0.135, 0.25, 0.6387], ["O", "4c", 0.2469, 0.25, 0.5021], ["O", "8d", 0.0798, 0.0615, 0.7085]], "relaxed_in": "r²SCAN", "starting_structure": "a calculated one from the Materials Project"}, "ground_state": {"method": "r²SCAN", "program": "our DFT code", "energy_above_hull_meV_per_atom": 15, "magnetic_order": "none"}, "notes_on_the_results": {"notes": ["The remaining notes are on the crystal's structure and ground state.", "The crystal's relaxation moved far from the starting structure.", "The crystal lies 15 meV per atom above another structure of this formula, a measured one (COD 9012754) in space group Pnma too but with its atoms arranged differently."]}, "run_times": {"this_property": ["Our DFT code, r²SCAN single point with Bader charges (20 atoms, 128 k-points): 27 s on 4 vCPUs (AMD EPYC)."]}}